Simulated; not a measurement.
{"reaction": "Mg(tBu)Cl → MgCl + tBu", "what": "Loss of tBu from (tert-butyl)chloromagnesium as a radical, in the gas", "ligands": {"tBu": "tert-butyl"}, "about": "Each species is calculated as one uncharged molecule in vacuum, in its lowest form found, whatever its form in a real solid, liquid or vapour. Molecules are chosen to fill series, and some have never been made.", "series": ["Loss of tBu from M(tBu)Cl as a radical, in the gas", "Loss of X from MgClX as a radical, in the gas", "Loss of tBu from Mg(tBu)Z as a radical, in the gas"], "method": {"program": "The DFT code, in Gaussian basis sets, with all electrons and scalar relativity (X2C).", "structures": "Shapes, conformers and spins were searched with the learned potential OrbMol-v2. The lowest few of each spin were then relaxed in PBE0-D3(BJ), which also gave the harmonic vibrations. That used x2c-TZVPPall on C and H, and the energies' basis on other atoms.", "energies": "Single points on those structures, each with a search for lower electronic states, in x2c-TZVPPall (quadruple zeta from K on) with added diffuse functions, and with no counterpoise correction. Open shells are unrestricted, and so is a singlet where that lowers it. Each species has the spin that is lowest in ωB97M-V, which is the main method. ωB97M(2) is a double hybrid.", "CCSD(T)": "On restricted Hartree–Fock orbitals, in x2c-TZVPPall, plus MP2's change on going to x2c-QZVPPall with added diffuse functions. Hf to Hg instead have cc-pwCVTZ-PP and cc-pwCVQZ-PP, with core potentials. The valence is correlated, with any shells just under it, and the rest is frozen. It isn't extrapolated to a complete basis.", "thermal_terms": "An ideal gas at 1 bar, of rigid rotors with PBE0-D3(BJ)'s unscaled harmonic vibrations. The entropy of modes under about 100 cm⁻¹ is damped by Grimme's formula. Only one conformer counts, so entropies and free energies of floppy molecules are rough. All the methods share these terms, and the spin–orbit shift.", "charges_and_bond_orders": "Intrinsic charges and spin populations come from the DFT code's own form of intrinsic atomic orbitals, and bond orders are Wiberg–Mayer indices in similar orbitals.", "spin_orbit_coupling": "Only degenerate radicals' first-order lowering is counted, from their PBE0 orbitals, or for a free atom from the DFT code's built-in PBE atom."}, "check_against_measurements": "This reaction counts as unchecked, as the check had too few cases like it. On 36 measured main-group bond enthalpies (nearly all to H, halogens or alkyls, and none of them to Ga or In), ωB97M-V is off by a mean of 10 kJ/mol (3.1%), and passes the marks that were set beforehand.", "check_of_the_search": "Of 139 random reactions that were searched again, with 2.5 times the effort and other random starts, 0 of 263 species and 2 of 32 saddles came out over 4 kJ/mol lower. The largest fall in a barrier was 41 kJ/mol (13%). The reaction enthalpies moved by a mean of 0.1 kJ/mol (0.04%). That leaves out 1 whose repeat hadn't ended.", "products_less_reactants": {"enthalpy_at_298_K_kJ_per_mol": {"ωB97M-V": 207.0, "PBE0-D3(BJ)": 180.7, "r²SCAN-D4": 166.0, "ωB97M(2)": 197.7, "CCSD(T)": 207.2}, "agreement": "The 5 values agree on its sign. They span 41 kJ/mol, or 20% of ωB97M-V's.", "its_parts_kJ_per_mol": {"ωB97M-V electronic energy": 213.5, "spin–orbit shift": 0.0, "PBE0-D3(BJ) zero-point energy": -8.9, "heating to 298 K": 2.4}, "PBE0-D3(BJ)_entropy_at_298_K_J_per_mol_K": 172, "ωB97M-V_Gibbs_energy_at_1_bar_kJ_per_mol": {"298 K": 156, "500 K": 120, "700 K": 84}, "D3(BJ)_dispersion's_part_of_PBE0's_value_kJ_per_mol": 8.6}, "the_broken_bond_in_PBE0-D3(BJ)": {"ligand": "tBu", "distances_Å": {"Mg–C": 2.111}, "bond_order": 0.53, "relaxed_force_constant_N_per_m": 142, "ligand's_intrinsic_charge_e": -0.61, "ligand's_Bader_charge_e": -0.7, "electronic_energy_to_part_the_unrelaxed_fragments_kJ_per_mol": 228, "their_relaxation_afterwards_kJ_per_mol": {"the rest": 0, "the ligand": -42}}, "ceilings_on_the_rate": {"method": "A rough ceiling, as no path was searched: the equilibrium constant, times the rate at which the two products would rejoin if every collision of hard spheres 5 Å across did so, and at most kT/h. A barrier to rejoining, a change of spin or the need to line up makes the real rate lower, perhaps by powers of ten. It's the forward rate alone, in the high-pressure limit, so a small molecule at a reactor's pressure can be far slower, and a surface far faster. The rates aren't checked against measurements, and an error of 10 kJ/mol changes one 8-fold at 300 °C. The methods share their entropies, whose error can be tenfold too, and isn't in the spread.", "200 °C": {"log10_of_the_rate_per_s": {"ωB97M-V": -3.9, "PBE0-D3(BJ)": -1.0, "r²SCAN-D4": 0.6, "ωB97M(2)": -2.9, "CCSD(T)": -3.9}, "spread_across_methods_in_powers_of_ten": 4.5, "in_ωB97M-V": {"set_by": "the products' parting", "ΔH_kJ_per_mol": 206, "log10_of_the_prefactor_of_exp(−ΔH/RT)_per_s": 18.8}}, "300 °C": {"log10_of_the_rate_per_s": {"ωB97M-V": 0.1, "PBE0-D3(BJ)": 2.5, "r²SCAN-D4": 3.8, "ωB97M(2)": 0.9, "CCSD(T)": 0.1}, "spread_across_methods_in_powers_of_ten": 3.8, "in_ωB97M-V": {"set_by": "the products' parting", "ΔH_kJ_per_mol": 205, "log10_of_the_prefactor_of_exp(−ΔH/RT)_per_s": 18.8}}, "400 °C": {"log10_of_the_rate_per_s": {"ωB97M-V": 2.9, "PBE0-D3(BJ)": 4.9, "r²SCAN-D4": 6.1, "ωB97M(2)": 3.6, "CCSD(T)": 2.9}, "spread_across_methods_in_powers_of_ten": 3.2, "in_ωB97M-V": {"set_by": "the products' parting", "ΔH_kJ_per_mol": 204, "log10_of_the_prefactor_of_exp(−ΔH/RT)_per_s": 18.7}}}, "species": [{"species": "Mg(tBu)Cl", "name": "(tert-butyl)chloromagnesium", "formula": "C4H9ClMg", "spin": "singlet", "starts_relaxed": {"by the learned potential": 24, "by DFT, until clearly higher": 1}, "in_PBE0-D3(BJ)": {"bonds_to_the_centre": [{"ligand": "tBu", "count": 1, "distances_Å": {"Mg–C": 2.111}, "bond_order": 0.53, "relaxed_force_constant_N_per_m": 142, "ligand's_intrinsic_charge_e": -0.61}, {"ligand": "Cl", "count": 1, "distances_Å": {"Mg–Cl": 2.196}, "bond_order": 0.33, "relaxed_force_constant_N_per_m": 187, "ligand's_intrinsic_charge_e": -0.82}], "angles_degrees": {"C–Mg–Cl": [180]}, "centre's_charge_e": {"intrinsic": 1.44, "Bader": 1.58}, "dipole_moment_D": 2.24, "highest_filled_level_eV": -6.44, "orbital_gap_eV": 5.22, "zero_point_energy_kJ_per_mol": 317.6, "entropy_at_298_K_J_per_mol_K": 374, "strongest_harmonic_infrared_bands_[cm⁻¹,km/mol]": [[189, 65], [576, 67], [2965, 235], [3055, 77], [3092, 85]], "atoms_Å": "Mg 0.000 0.000 0.000; C -0.528 -2.946 0.209; C -1.288 -1.632 0.363; C -1.844 -1.548 1.781; C -2.451 -1.616 -0.624; H -0.122 -3.082 -0.798; H -1.200 -3.798 0.398; H 0.302 -3.037 0.916; H -2.426 -0.637 1.951; H -2.519 -2.397 1.976; H -1.060 -1.587 2.544; H -2.121 -1.702 -1.664; H -3.058 -0.710 -0.543; H -3.124 -2.467 -0.434; Cl 1.339 1.703 -0.361"}}, {"species": "MgCl", "name": "magnesium monochloride", "formula": "ClMg", "spin": "doublet", "⟨S²⟩_in_ωB97M-V": 0.751, "starts_relaxed": {"by the learned potential": 8, "by DFT, until clearly higher": 1}, "in_PBE0-D3(BJ)": {"bonds_to_the_centre": [{"ligand": "Cl", "count": 1, "distances_Å": {"Mg–Cl": 2.211}, "bond_order": 0.33, "relaxed_force_constant_N_per_m": 173, "ligand's_intrinsic_charge_e": -0.87}], "centre's_charge_e": {"intrinsic": 0.87, "Bader": 0.87}, "centre's_intrinsic_spin_population": 0.88, "dipole_moment_D": 3.41, "highest_filled_level_eV": -5.79, "orbital_gap_eV": 2.95, "zero_point_energy_kJ_per_mol": 2.7, "entropy_at_298_K_J_per_mol_K": 234, "strongest_harmonic_infrared_bands_[cm⁻¹,km/mol]": [[452, 73]], "atoms_Å": "Mg 0.000 0.000 0.000; Cl 0.024 0.766 2.074"}}, {"species": "tBu", "name": "tert-butyl radical", "formula": "C4H9", "smiles": "C[C](C)C", "spin": "doublet", "⟨S²⟩_in_ωB97M-V": 0.754}], "run_times": ["search over shapes, conformers and spins, with the learned potential OrbMol-v2, 3 runs (2 to 15 atoms): 9 to 46 s each on 4 vCPUs (AMD EPYC).", "PBE0-D3(BJ) relaxations and vibrations, in the DFT code (15 atoms): 81 s on 8 vCPUs (AMD EPYC).", "single points in four functionals, with PBE0's charges and bond orders, in the DFT code (15 atoms): 55 s on 8 vCPUs (AMD EPYC).", "PBE0-D3(BJ) relaxations and vibrations, in the DFT code, 2 runs (2 to 13 atoms): 16 to 42 s each on 4 vCPUs (AMD EPYC).", "single points in four functionals, with PBE0's charges and bond orders, in the DFT code, 2 runs (2 to 13 atoms): 14 to 39 s each on 4 vCPUs (AMD EPYC).", "CCSD(T) in a triple-zeta basis, and MP2 in a quadruple-zeta one, in the DFT code (15 atoms): 99 s on 16 vCPUs (AMD EPYC).", "CCSD(T) in a triple-zeta basis, and MP2 in a quadruple-zeta one, in the DFT code (2 atoms): 9 s on 4 vCPUs (AMD EPYC).", "CCSD(T) in a triple-zeta basis, and MP2 in a quadruple-zeta one, in the DFT code (13 atoms): 83 s on 8 vCPUs (AMD EPYC).", "PBE0-D3(BJ) single points of the two unrelaxed fragments, in the DFT code (2 atoms): 7 s on 4 vCPUs (AMD EPYC)."]}